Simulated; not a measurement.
{"fragment": "AlH(CH3)2", "formula": "AlC2H7", "covered_by": "Cl*, 10 in the cell, or 8.6 a nm²", "face": "Al₃Sc(111)", "about": "Part of a network of reactions for the thermal atomic layer deposition of Al3Sc on itself. The slab was cut from the crystal at rev-vdW-DF2's lattice (a = 4.094 Å), and is 7.3 Å thick, with its lowest 50% of atoms held and Al and Sc outermost. In rev-vdW-DF2 it had the lowest surface energy of 9 endings of 5 low-index faces that aren't polar, each in its smallest cell, at chemical potentials midway between those of the film's equilibria with its two neighbouring solids. In rev-vdW-DF2's tests of this slab with Cl, CO and an adatom, a finer k-mesh than the energies' moved an energy of adsorption by up to 0.03 eV (2.3%), a wider cell (where the site was the same) by 0.04 eV (2.8%), and more held layers by 0.11 eV (7.6%), where the percentages are of those energies' mean size.", "method": "Plane-wave PAW DFT in our DFT code. rev-vdW-DF2 made the structures and vibrations, from starts that learned potentials proposed, and r²SCAN+rVV10, optB88-vdW and RPBE are single points on those structures. optB88-vdW is close kin to rev-vdW-DF2, so their agreement shows little. RPBE has no dispersion, so it binds large fragments too weakly, to the slab and to each other. A star marks what is adsorbed. Energies are electronic, with no zero-point energy unless they say so. PET-MAD ran with D3 dispersion. The slab is Al48Sc16, with its lowest 32 atoms held, in a cell of 1.16 nm² by 25 Å, with a dipole correction. Its k-mesh is 2×2 shifted for structures and 3×3 shifted for energies, which are extrapolated from a Gaussian smearing of 0.2 eV. Each energy had a search for lower electronic states. rev-vdW-DF2's also tested for a magnet, and the other methods have spin only where it found one. In a bond or a structure the slab's atoms are marked (s) and the layer's (l), and z is from the slab's highest atom under the layer alone. Atoms count as bonded within 1.22 times the sum of their covalent radii plus 0.1 Å, and hollows of different stacking aren't told apart. Wavenumbers are with the slab held still, so by the reduced mass the stretch of a bond to one of its atoms is too low, by up to about half where that atom is much the lighter. The layer is held still too, so the stretch of a heavy atom's bond to one of its light atoms can be several times too low. The layer's copies are spectators, and whatever the equation names is added to them. Every structure has that same count, which stay whole on the slab but are arranged anew, and its energy is taken against the layer alone, as its own search arranged it, which needn't be the lowest way. What is added can squeeze the spectators into the rest of a small cell, which can cost more than on a wide face at this coverage. Only a metal atom that is added, bare or in a complex, may bond to spectators, and not if one of its ligands is their like. Any other bond to one counts as another species, and so as another step. Whether such a layer would form, or last at a process's temperature, isn't tested here.", "the_layer_alone_in_rev-vdW-DF2": {"copies_by_their_bonds": {"Cl to 1 Al and 1 Sc": 10}}, "known_errors": ["Against 9 binding energies of H, O and small molecules on Ru, Rh and Ir, derived from measurements, the mean absolute error was 0.33 eV (29% of the mean size) in rev-vdW-DF2, 0.49 (43%) in r²SCAN+rVV10, 0.33 (29%) in optB88-vdW and 0.29 (25%) in RPBE. In rev-vdW-DF2, all of them were too strong. RPBE's error is mostly that of NH₃ and two alkanes, which it binds too weakly or not at all. In rev-vdW-DF2, 7 differences between them of over 0.2 eV (0.61 on average) were 25% off, and 100% had the right sign. So rev-vdW-DF2 missed our pass mark (0.2 eV and 25%, with differences under 50% off and 85% right in sign). Trends between faces are barely tested. No measured case had a halogen, a precursor or a large ligand, or was on Mo or a compound.", "In all 26 whole reactions that were checked against tabulated enthalpies (of metal halides, carbonyls and RuO₄), all four methods put the way from the gaseous precursor to the film too far uphill, by a mean 1.6 to 1.9 eV a molecule (47% to 57% of the mean size). Their spread doesn't show this error, and how it's shared among the steps is unknown.", "That check is of clean faces. Among spectators only two values were checked, water's binding among O on Ru and CO's barrier to burning among O on Rh (with 0.44 of a layer, against the measured 0.5), and the mean absolute error was 0.18 eV (20% of the mean size) in rev-vdW-DF2, 0.33 (37%) in r²SCAN+rVV10, 0.18 (21%) in optB88-vdW and 0.27 (30%) in RPBE. These are too few for a pass.", "A lower arrangement may exist. A fragment that is no step's reactant has seldom had such a start.", "Of 161 random states and tops on covered faces, a search twice as long from another seed found one lower by over 0.1 eV for 29 (18%), by 1.12 eV at most, and only a higher one for 25. It found one for 1 of the 2 that had none.", "In 14 random cases with no spin in the narrower cells, VASP's r²SCAN+rVV10 gave the saddles' heights over their two ends within 0.008 eV of this program's on average (1.0% of their mean size), and 0.04 eV at worst."], "search": "The learned potential PET-MAD relaxed 56 starts, and then 32 changes to the lowest. The starts brought the free molecule down onto the layer or into a hole in it, or took its poses from the clean face, so a lower form may lie behind a barrier. Some were set aside, as one of the slab's atoms left its site (3 starts). Another learned potential relaxed the lowest again. DFT relaxed 6 of the proposed structures.", "reaction": "AlH(CH3)2(g) → AlH(CH3)2*", "its_energy_eV": {"covered": {"rev-vdW-DF2": -1.29, "r²SCAN+rVV10": -1.42, "optB88-vdW": -1.37, "RPBE": -0.22, "range": "1.20 eV, 112% of their mean size (0.13 eV without RPBE)", "signs": "agree"}, "clean": {"rev-vdW-DF2": -1.62, "r²SCAN+rVV10": -1.81, "optB88-vdW": -1.59, "RPBE": -0.89}}, "rise_from_the_clean_face_eV": {"rev-vdW-DF2": 0.34, "r²SCAN+rVV10": 0.39, "optB88-vdW": 0.22, "RPBE": 0.67, "range": "0.45 eV, 111% of their mean size (0.17 eV without RPBE)", "signs": "agree"}, "in_rev-vdW-DF2": {"bonded": "Al to 1 Sc; H to 1 Al and 1 Sc; Al to a spectator's Cl", "bonded_on_the_clean_face": "Al to 2 Al and 1 Sc; C to 1 Sc; H to 1 Al and 1 Sc", "bonds_to_the_slab_Å": {"Al1–Sc(s)": [3.27], "H10–Sc(s)": [2.0], "H10–Al(s)": [2.01]}, "own_bonds_Å": {"Al1–C2": 1.95, "Al1–C6": 1.95, "Al1–H10": 1.84}, "bader_charge_e": 0.06, "bader_charges_e": {"Al1": 2.25, "C2": -0.72, "C6": -0.72}, "work_function_eV": {"the_layer_alone": 5.17, "with_it": 5.04}, "wavenumbers_cm-1": "60 106 118 119 121 133 136 190 245 442 566 588 625 671 701 708 1022 1177 1182 1255 1390 1393 1396 1404 2929 2934 3003 3005 3032 3040", "to_the_nearest_spectators_Å": ["Al1–Cl(l) 2.28", "H8–Cl(l) 2.76", "H4–Cl(l) 2.80"], "structure_Å": "Al1 0.00 0.00 2.97; C2 -1.75 0.47 3.70; H3 -2.32 -0.40 4.04; H4 -2.38 1.04 3.00; H5 -1.57 1.12 4.57; C6 1.38 -1.03 3.88; H7 1.61 -0.51 4.83; H8 2.32 -1.12 3.31; H9 1.04 -2.04 4.14; H10 0.04 -0.50 1.19; Sc(s) 0.32 0.95 -0.14; Al(s) -1.17 -1.45 -0.10; Cl(l) 0.89 1.97 2.23; Cl(l) 4.17 -2.44 1.76; Cl(l) -4.40 2.51 1.73"}, "notes": ["AlH(CH3)2* is bound differently on the clean face (Al to 2 Al and 1 Sc; C to 1 Sc; H to 1 Al and 1 Sc), so the two faces' values are of unlike states."], "doubts": ["Some of these results are doubtful; see the notes after them."], "notes_on_the_results": {"doubts": ["In rev-vdW-DF2 1 of 6 starts of AlH(CH3)2* on the clean face didn't stay as they were. The lowest of those became Al(CH3)2* + H*, 0.02 eV below the given state, which may be short-lived."]}, "run_times": ["a search for a fragment's layers with the learned potential PET-MAD (80 atoms): 886 s on 16 vCPUs (AMD EPYC).", "anneals by molecular dynamics, and relaxations with a learned potential, and not DFT (74 atoms): 28 s on one shared H100.", "relaxations with a learned potential, and not DFT, 2 runs (74 to 84 atoms): 1 s each on one shared H100.", "rev-vdW-DF2 relaxation of a slab in our DFT code, 11 runs (74 to 84 atoms): 23 to 249 s each on 16 vCPUs (AMD EPYC, Intel Xeon).", "rev-vdW-DF2 single point on a slab in our DFT code, with a search for lower electronic states, 4 runs (74 to 84 atoms): 25 to 228 s each on 16 vCPUs (AMD EPYC).", "a search for a fragment's poses with the learned potential PET-MAD (74 atoms): 1,032 s on 16 vCPUs (AMD EPYC).", "a search for a fragment's poses among spectators with the learned potential PET-MAD (84 atoms): 531 s on 16 vCPUs (AMD EPYC).", "r²SCAN+rVV10 single point on a slab in our DFT code, with a search for lower electronic states, 2 runs (74 to 84 atoms): 101 to 120 s each on 16 vCPUs (AMD EPYC, Intel Xeon).", "optB88-vdW single point on a slab in our DFT code, with a search for lower electronic states, 2 runs (74 to 84 atoms): 51 to 65 s each on 16 vCPUs (Intel Xeon).", "RPBE single point on a slab in our DFT code, with a search for lower electronic states, 2 runs (74 to 84 atoms): 18 to 58 s each on 16 vCPUs (AMD EPYC, Intel Xeon).", "rev-vdW-DF2 force constants of an adsorbate by finite differences in our DFT code, 2 runs (84 atoms): 362 to 369 s each on 16 vCPUs (AMD EPYC, Intel Xeon)."]}